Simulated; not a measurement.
{"step": "Ru(CH2CHCHCH2)(PhEt)* → Ru(PhEt)* + CH2CHCHCH2*", "covered_by": "PhEt*, 2 in the cell, or 1.3 a nm²", "abbreviations": {"PhEt": "ethylbenzene, C8H10"}, "face": "Ru(0001)", "about": "Part of a network of reactions for the thermal atomic layer deposition of Ru on itself. The slab was cut from the crystal at rev-vdW-DF2's lattice (a = 2.711, c = 4.276 Å), and is 6.4 Å thick, with its lowest 50% of atoms held. In rev-vdW-DF2's tests of this slab with Cl, CO and an adatom, a finer k-mesh than the energies' moved an energy of adsorption by up to 0.01 eV (0.5%), a wider cell (where the site was the same) by 0.01 eV (0.6%), and more held layers by 0.07 eV (3.3%), where the percentages are of those energies' mean size.", "method": "Plane-wave PAW DFT in our DFT code. rev-vdW-DF2 made the structures and vibrations, from starts that learned potentials proposed, and r²SCAN+rVV10, optB88-vdW and RPBE are single points on those structures. optB88-vdW is close kin to rev-vdW-DF2, so their agreement shows little. RPBE has no dispersion, so it binds large fragments too weakly, to the slab and to each other. A star marks what is adsorbed. Energies are electronic, with no zero-point energy unless they say so. PET-MAD ran with D3 dispersion. The slab is Ru100, with its lowest 50 atoms held, in a cell of 1.59 nm² by 27.5 Å, with a dipole correction. Its k-mesh is 2×2 shifted for structures and 3×3 shifted for energies, which are extrapolated from a Gaussian smearing of 0.2 eV. Each energy had a search for lower electronic states. rev-vdW-DF2's also tested for a magnet, and the other methods have spin only where it found one. In a bond or a structure the slab's atoms are marked (s) and the layer's (l), and z is from the slab's highest atom under the layer alone. Atoms count as bonded within 1.22 times the sum of their covalent radii plus 0.1 Å, and hollows of different stacking aren't told apart. Wavenumbers are with the slab held still, so by the reduced mass the stretch of a bond to one of its atoms is too low, by up to about half where that atom is much the lighter. The layer is held still too, so the stretch of a heavy atom's bond to one of its light atoms can be several times too low. The layer's copies are spectators, and whatever the equation names is added to them. Every structure has that same count, which stay whole on the slab but are arranged anew, and its energy is taken against the layer alone, as its own search arranged it, which needn't be the lowest way. What is added can squeeze the spectators into the rest of a small cell, which can cost more than on a wide face at this coverage. Only a metal atom that is added, bare or in a complex, may bond to spectators, and not if one of its ligands is their like. Any other bond to one counts as another species, and so as another step. Whether such a layer would form, or last at a process's temperature, isn't tested here. Each reactant and product is at its lowest found, in a cell of its own with the whole layer. But Ru(CH2CHCHCH2)(PhEt)* was sought by landing the free molecule, so a lower form may lie behind a barrier. A path may pass through such a form, and the values still count from the given one.", "the_layer_alone_in_rev-vdW-DF2": {"copies_by_their_bonds": {"C to 1 Ru (×5)": 2}}, "search": "The learned potential PET-MAD began 64 scans, tried tops in 192 further arrangements of the spectators, and refined the lowest. Another search began from a low pose of Ru(CH2CHCHCH2)(PhEt)* that DFT had relaxed. DFT tried only the lowest few paths, and a lower one may exist. Moves between sites, of the spectators too, are taken to be faster than the step.", "known_errors": ["Against 15 barriers of small molecules on Ru, Rh, Ir and NiAl, derived from measurements (three are those of functionals that match molecular beams, one of them RPBE), the mean absolute error was 0.41 eV (46% of the mean size) in rev-vdW-DF2, 0.50 (55%) in r²SCAN+rVV10, 0.35 (39%) in optB88-vdW and 0.16 (18%) in RPBE. On average rev-vdW-DF2 put the 7 from the gas 0.56 eV (77%) too low, the 5 splittings on the surface 0.29 eV (31%) too low and the 3 recombinations 0.28 eV (22%) too high. In rev-vdW-DF2, 29 differences between them of over 0.2 eV (0.87 on average) were 58% off, and 86% had the right sign. So rev-vdW-DF2 missed our pass mark (0.2 eV and 25%, with differences under 50% off and 85% right in sign). RPBE met it. Trends between faces are barely tested. No measured case had a halogen, a precursor or a large ligand, or was on Mo or a silicide.", "In all 26 whole reactions that were checked against tabulated enthalpies (of metal halides, carbonyls and RuO₄), all four methods put the way from the gaseous precursor to the film too far uphill, by a mean 1.6 to 1.9 eV a molecule (47% to 57% of the mean size). Their spread doesn't show this error, and how it's shared among the steps is unknown.", "That check is of clean faces. Among spectators only two values were checked, water's binding among O on Ru and CO's barrier to burning among O on Rh (with 0.44 of a layer, against the measured 0.5), and the mean absolute error was 0.18 eV (20% of the mean size) in rev-vdW-DF2, 0.33 (37%) in r²SCAN+rVV10, 0.18 (21%) in optB88-vdW and 0.27 (30%) in RPBE. These are too few for a pass.", "A lower arrangement may exist. A fragment that is no step's reactant has seldom had such a start.", "Of 161 random states and tops on covered faces, a search twice as long from another seed found one lower by over 0.1 eV for 29 (18%), by 1.12 eV at most, and only a higher one for 25. It found one for 1 of the 2 that had none.", "In 14 random cases with no spin in the narrower cells, VASP's r²SCAN+rVV10 gave the saddles' heights over their two ends within 0.008 eV of this program's on average (1.0% of their mean size), and 0.04 eV at worst."], "outcome": "The top is a saddle that was converged on DFT's forces, with a negative curvature along its mode. DFT relaxations from its two sides gave the structures before and after it. Those could stop at 0.05 eV/Å, so either may be a shelf and no true minimum. It's the highest point of a path of several stages, not all of which DFT followed.", "top_above_the_reactants_eV": {"covered": {"rev-vdW-DF2": 0.54, "r²SCAN+rVV10": 0.49, "optB88-vdW": 0.5, "RPBE": 1.0, "range": "0.51 eV, 81% of their mean size (0.05 eV without RPBE)"}, "clean": {"rev-vdW-DF2": 0.65, "r²SCAN+rVV10": 0.56, "optB88-vdW": 0.75, "RPBE": 1.2}}, "top_above_the_free_molecule_eV": {"covered": {"rev-vdW-DF2": -2.1, "r²SCAN+rVV10": -2.57, "optB88-vdW": -2.14, "RPBE": 1.71, "range": "4.28 eV, 201% of their mean size (0.47 eV without RPBE)", "signs": "differ, but only by RPBE's"}, "clean": {"rev-vdW-DF2": -2.87, "r²SCAN+rVV10": -3.45, "optB88-vdW": -2.66, "RPBE": 0.46}}, "rise_of_the_top_from_the_clean_face_eV": {"rev-vdW-DF2": 0.77, "r²SCAN+rVV10": 0.88, "optB88-vdW": 0.52, "RPBE": 1.25, "range": "0.73 eV, 85% of their mean size (0.36 eV without RPBE)", "signs": "agree"}, "entrance": "PET-MAD pressed the molecule through the layer onto the slab and lifted it off in several ways, and DFT relaxed only the highest point of the lowest one or two, with the height of its centre held and springs that keep its bonds from stretching far, which can raise it. A point whose layer then moved by over 0.8 Å is passed over, so the easiest way in may be lower. It lay 6.3 Å from the slab, and at -0.12 eV against the free molecule in rev-vdW-DF2. So no clear barrier over the gas was seen, but the potential may hide one further in. The layer moved by up to 0.7 Å in that relaxation, so a point further in may lie higher.", "rates": {"about": "By transition-state theory, at kT/h over the highest in free energy of the top and the two sides, with no tunnelling, diffusion or count of equivalent paths. Where two fragments meet, a constant is per site, and is to be multiplied by both coverages. The adsorbate's atoms vibrate harmonically on a rigid slab, with imaginary modes and those under 50 cm⁻¹ raised to that, which understates the entropy of what is loosely bound. They leave out the layer's own vibrations and the entropy of its arrangements. The products apart have no energy here, so no rise to them is counted.", "°C": [200, 300, 400], "forward": {"rev-vdW-DF2_zero_point_change_to_the_top_eV": -0.07, "rev-vdW-DF2_prefactor_over_the_top_at_300_°C_per_s": "1.2e+12", "log10_rate_constant_per_s": {"rev-vdW-DF2": [7.1, 8.0, 8.6], "r²SCAN+rVV10": [7.6, 8.4, 9.0], "optB88-vdW": [7.5, 8.3, 8.9], "RPBE": [2.1, 3.9, 5.1], "range": [5.5, 4.5, 3.9], "range_without_RPBE": [0.5, 0.4, 0.4]}}, "from_the_gas": {"about": "Of an ideal gas that is trapped at every collision, and then either leaves or takes this step, on 15 sites a nm². It assumes a free way to where the path begins, which may be a ready hole in the layer, so the real chance may be orders of magnitude lower.", "collisions_per_site_and_s_at_10_Pa": [5000.0, 4500.0, 4200.0], "log10_chance_per_collision_if_the_way_in_is_free": {"rev-vdW-DF2": [0.0, 0.0, 0.0], "r²SCAN+rVV10": [0.0, 0.0, 0.0], "optB88-vdW": [0.0, 0.0, 0.0], "RPBE": [-23.3, -20.3, -18.1], "range": [23.3, 20.3, 18.1], "range_without_RPBE": [0.0, 0.0, 0.0]}}}, "in_rev-vdW-DF2": {"apart": {"Ru(CH2CHCHCH2)(PhEt)*": "Ru to 3 Ru; C to 1 Ru (×6)"}, "along_the_path": {"before": {"eV_against_the_top_on_the_structures_mesh": -0.23, "parting_Ru1–C9_Å": 2.26, "bonded": "Ru to 4 Ru; C to 2 Ru (×2); C to 1 Ru (×5); H to 1 Ru"}, "top": {"eV_against_the_top_on_the_structures_mesh": 0.0, "parting_Ru1–C9_Å": 3.09, "bonded": "Ru to 4 Ru; C to 1 Ru (×6); C to 2 Ru; H to 1 Ru"}, "after": {"eV_against_the_top_on_the_structures_mesh": -0.07, "parting_Ru1–C9_Å": 3.62, "bonded": "Ru to 4 Ru; C to 1 Ru (×5); C to 2 Ru (×2); H to 1 Ru"}}, "at_the_top": {"bonds_to_the_slab_Å": {"Ru1–Ru(s)": [2.35, 2.38, 2.71, 3.08], "C2–Ru(s)": [2.17], "C5–Ru(s)": [2.37], "C7–Ru(s)": [2.23], "C9–Ru(s)": [2.21], "C19–Ru(s)": [2.26], "C20–Ru(s)": [2.31, 2.36], "H21–Ru(s)": [1.97], "C22–Ru(s)": [2.26]}, "own_bonds_Å": {"C2–C5": 1.46, "C5–C7": 1.42, "C7–C9": 1.47, "C12–C16": 1.54, "C16–C19": 1.51, "C19–C20": 1.44, "C20–C22": 1.46, "C22–C24": 1.44, "Ru1–C26": 2.28, "C24–C26": 1.39, "Ru1–C28": 2.1, "C19–C28": 1.47, "C26–C28": 1.45}, "bader_charge_e": -0.94, "bader_charges_e": {"Ru1": 0.17, "C2": -0.17, "C5": -0.1, "C7": -0.11, "C9": -0.18, "C12": 0.02, "C16": 0.04, "C19": -0.07, "C20": -0.17, "C22": -0.11, "C24": -0.04, "C26": -0.12, "C28": -0.13}, "work_function_eV": {"the_layer_alone": 3.92, "with_it": 3.49}, "wavenumbers_cm-1": "58i 75 90 100 114 125 133 139 148 156 182 185 210 212 268 303 303 349 351 385 423 461 476 481 505 514 546 561 599 618 665 715 733 764 767 823 859 864 870 897 915 922 933 939 958 1005 1019 1022 1029 1057 1097 1111 1125 1132 1186 1212 1248 1295 1316 1335 1336 1346 1357 1374 1377 1400 1402 1434 1436 1441 1452 2527 2645 2786 2893 2911 2929 2983 2999 3002 3004 3006 3039 3045 3060 3069 3071", "to_the_nearest_spectators_Å": ["H23–H(l) 1.96", "Ru1–H(l) 3.06"], "structure_Å": "Ru1 0.00 0.00 1.74; C2 -3.41 -4.81 2.05; H3 -4.21 -5.28 2.62; H4 -2.44 -5.30 2.28; C5 -3.37 -3.35 2.13; H6 -4.30 -2.86 2.43; C7 -2.22 -2.52 2.15; H8 -2.39 -1.50 2.50; C9 -0.82 -2.96 2.07; H10 -0.66 -4.02 2.34; H11 -0.15 -2.34 2.71; C12 0.68 4.52 4.15; H13 -0.35 4.91 4.14; H14 0.74 3.75 4.93; H15 1.36 5.34 4.43; C16 1.06 3.94 2.78; H17 2.10 3.59 2.80; H18 1.02 4.79 2.03; C19 0.12 2.83 2.36; C20 -1.19 3.20 1.89; H21 -1.38 4.32 1.88; C22 -2.38 2.40 2.18; H23 -3.30 2.97 2.34; C24 -2.22 1.25 3.04; H25 -3.12 0.71 3.36; C26 -0.98 0.91 3.58; H27 -0.94 0.17 4.39; C28 0.22 1.57 3.12; H29 1.13 1.44 3.71; Ru(s) -0.08 -2.55 0.02; Ru(s) -1.51 -0.21 -0.08; Ru(s) 1.47 -0.25 -0.07; Ru(s) 0.01 2.22 0.18; Ru(s) -4.04 -4.91 -0.03; Ru(s) -2.77 -2.53 -0.01; Ru(s) -1.37 4.49 -0.08; Ru(s) -2.74 2.12 -0.03; H(l) -4.86 4.16 2.39; H(l) 2.62 -1.37 2.52"}}, "notes": ["In RPBE the reactant lies above the free molecule at this structure, so barriers and rates from that state mean little there."], "doubts": ["Some of these results are doubtful; see the notes after them."], "notes_on_the_results": {"doubts": ["Ru(CH2CHCHCH2)(PhEt)* has a ring that lies on the surface, and holds its Ru by only one carbon, so it's well on the way to splitting.", "Ru(CH2CHCHCH2)(PhEt)* on the clean face is 0.16 eV higher in rev-vdW-DF2 in the lowest pose found with no bond past the usual limit."]}, "run_times": ["a search for a fragment's layers with the learned potential PET-MAD (208 atoms): 3,954 s on 16 vCPUs (AMD EPYC).", "anneals by molecular dynamics, and relaxations with a learned potential, and not DFT (136 atoms): 114 s on one shared H100.", "relaxations with a learned potential, and not DFT (136 atoms): 2 s on one shared H100.", "rev-vdW-DF2 relaxation of a slab in our DFT code, 4 runs (136 atoms): 252 to 344 s each on 16 vCPUs (AMD EPYC).", "rev-vdW-DF2 single point on a slab in our DFT code, with a search for lower electronic states, 3 runs (136 atoms): 95 to 1,304 s each on 16 vCPUs (AMD EPYC).", "a search for a fragment's poses with the learned potential PET-MAD (129 atoms): 1,349 s on 16 vCPUs (AMD EPYC).", "a search for a step's saddles with the learned potential PET-MAD, 6 runs (129 to 165 atoms): 3,543 to 9,851 s each on 16 vCPUs (AMD EPYC, Intel Xeon).", "a search for a fragment's poses among spectators with the learned potential PET-MAD (165 atoms): 1,856 s on 16 vCPUs (AMD EPYC).", "rev-vdW-DF2 search for a saddle and its ends in our DFT code, with the learned potential PET-MAD choosing the steps, 5 runs (165 atoms): 2,496 to 16,314 s each on 16 vCPUs (AMD EPYC, Intel Xeon).", "r²SCAN+rVV10 single point on a slab in our DFT code, with a search for lower electronic states, 2 runs (136 to 165 atoms): 403 to 548 s each on 16 vCPUs (AMD EPYC).", "optB88-vdW single point on a slab in our DFT code, with a search for lower electronic states, 2 runs (136 to 165 atoms): 172 to 201 s each on 16 vCPUs (AMD EPYC, Intel Xeon).", "RPBE single point on a slab in our DFT code, with a search for lower electronic states, 2 runs (136 to 165 atoms): 134 to 165 s each on 16 vCPUs (AMD EPYC, Intel Xeon).", "a run of our DFT code that needed more memory (165 atoms): 514 s on 16 vCPUs (Intel Xeon).", "rev-vdW-DF2 single point on a slab in our DFT code, with a search for lower electronic states (165 atoms): 648 s on 32 vCPUs (AMD EPYC).", "rev-vdW-DF2 force constants of an adsorbate by finite differences in our DFT code, 5 runs (165 atoms): 1,355 to 2,376 s each on 16 vCPUs (AMD EPYC, Intel Xeon)."]}